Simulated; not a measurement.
{"formula": "C12H28O4P2PtS4", "space_group": "P-1", "property": "spin–orbit splittings at the band edges", "method": {"name": "r²SCAN with spin–orbit coupling", "program": "dft", "known_error": "In our tests on 11 semiconductors with no atom heavier than tellurium, r²SCAN's split-off energies were typically 5% under the measured ones (in Carrier and Wei, arXiv:cond-mat/0403409), while its gaps are usually too narrow, and its spin splittings have had only one test against measurement (Sakano et al., arXiv:1205.3005)."}, "notes": ["The bands, and so the gap, were made self-consistent with spin–orbit coupling, with no atom moved.", "The crystal has an inversion, which with time reversal keeps every level twofold, so no band's spins are split.", "Coordinates of k are in the reciprocal axes of the conventional cell.", "The remaining notes are on the crystal's structure and ground state.", "In a crystal of molecules, the gap in r²SCAN+rVV10 was typically 35 to 45% narrower than by G₀W₀ in our tests."], "values": {"r²SCAN_gap_without_the_coupling_eV": 2.72, "r²SCAN_gap_with_the_coupling_eV": 2.64, "valence_top_at": "Γ", "conduction_bottom_at": "zone-boundary point k = (0.5, 0, −0.5)", "valence_spin_splitting_meV": 0, "valence_spin_splitting_coefficient_α_eV_Å": 0, "conduction_spin_splitting_meV": 0, "conduction_spin_splitting_coefficient_α_eV_Å": 0}, "structure": {"cell": {"a": 6.161, "b": 8.22, "c": 10.717, "alpha": 101.08, "beta": 95.54, "gamma": 96.51}, "sites": [["Pt", "1a", 0, 0, 0], ["H", "2i", 0.0104, 0.4235, 0.3135], ["H", "2i", 0.0234, 0.1691, 0.4894], ["H", "2i", 0.0528, 0.5941, 0.0862], ["H", "2i", 0.1102, 0.666, 0.8454], ["H", "2i", 0.1935, 0.4794, 0.7618], ["H", "2i", 0.1928, 0.3646, 0.5216], ["H", "2i", 0.221, 0.2043, 0.3026], ["H", "2i", 0.2794, 0.1979, 0.5883], ["H", "2i", 0.2732, 0.3521, 0.0708], ["H", "2i", 0.3636, 0.7907, 0.5152], ["H", "2i", 0.3994, 0.4366, 0.2289], ["H", "2i", 0.3761, 0.7994, 0.6831], ["H", "2i", 0.4419, 0.5499, 0.1062], ["H", "2i", 0.4351, 0.6182, 0.5794], ["C", "2i", 0.0538, 0.5481, 0.7774], ["C", "2i", 0.1229, 0.5536, 0.1711], ["C", "2i", 0.1937, 0.2294, 0.5038], ["C", "2i", 0.3085, 0.1748, 0.3876], ["C", "2i", 0.3218, 0.4681, 0.1423], ["C", "2i", 0.4511, 0.7548, 0.5969], ["P", "2i", 0.1812, 0.8815, 0.2344], ["O", "2i", 0.1998, 0.706, 0.2702], ["O", "2i", 0.2947, 0.9912, 0.3666], ["S", "2i", 0.1284, 0.0768, 0.8174], ["S", "2i", 0.3289, 0.92, 0.0809]], "relaxed_in": "r²SCAN+rVV10", "starting_structure": "a measured one from the Crystallography Open Database"}, "ground_state": {"method": "r²SCAN+rVV10", "program": "dft", "energy_above_hull_meV_per_atom": 72, "magnetic_order": "none"}, "notes_on_the_results": {"notes": ["Without the coupling, neither edge is a threefold level that lies clear of the other bands, so no split-off energy is given.", "The remaining notes are on the crystal's structure and ground state.", "Its volume ends 6% smaller than in the measured structure from which it began. The calculation leaves out thermal and zero-point expansion."]}, "run_times": {"this_property": ["r²SCAN single point, 2 runs (51 atoms): 14 s (24 k-points) and 27 s (84 k-points) on 16 vCPUs (Intel Xeon).", "r²SCAN single point with band energies, 2 runs (51 atoms, 24 k-points): 22 s (bands at 51 k-points) and 32 s (bands at 107 k-points) on 16 vCPUs (Intel Xeon).", "r²SCAN+SOC single point with band energies (51 atoms, 24 k-points, with a search for the band edges over many further k-points): 26 s on 16 vCPUs (AMD EPYC).", "Together these used 32 vCPU-minutes."]}}